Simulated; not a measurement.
{"formula": "FeNi3", "space_group": "P6_3/mmc", "property": "surface energy and work function", "of": {"face": "(1 0 -1 0)", "termination": "2 Ni, with FeNi at 0.72 Å beneath it as cut"}, "method": {"name": "r²SCAN on a slab", "program": "dft", "known_error": "In our r²SCAN tests on four faces of Fe and Ni, work functions were 0.25 to 1.0 eV too low, and Fe's mean surface energy matched measurement; other magnets' are untested."}, "notes": ["The slab was started in the crystal's magnetic order, and no other was tried at the face.", "The surface stress is rough: in our test on one face of a metal, it went from 0.8 to 1.9 N/m with the mesh and the thickness.", "The moments are sizes, for each element's outermost atoms, however deep those lie. Each is within a sphere whose radius is about 0.4 of its atom's shortest bond, so a change in that bond at the face changes the value by that alone.", "The cut breaks 39.8 Ni–Ni (2.46 to 2.47 Å) and 19.9 Fe–Ni (2.49 Å) bonds per nm², for the two new faces together.", "The slab is bare and stoichiometric. A learned potential (PET-OMat) chose its cut and starting positions, from which r²SCAN relaxed it. A reconstruction may have been missed, and no other thickness was tried.", "The remaining notes are on the crystal's structure and ground state.", "r²SCAN puts the magnetic metals Cr, Fe and Co too low in energy beside many of their compounds, so one that has been made can seem unstable, most of all where that element is among its competing phases.", "r²SCAN can give a metal moments that are too large, or that the real one lacks, and can choose the wrong order."], "values": {"surface_energy_J_per_m2": 2.41, "work_function_eV": 4.81, "tensile_surface_stress_averaged_over_directions_N_per_m": 1.4, "outer_atoms_move_out_from_slab_middle_A": {"Ni": -0.11}, "moment_within_spheres_of_topmost_atoms_μB": {"Ni": 0.86, "Fe": 3.17}, "their_moment_within_spheres_in_the_crystal_μB": {"Ni": 0.81, "Fe": 3.17}}, "structure": {"cell": {"a": 4.977, "c": 4.04}, "sites": [["Fe", "2c", "1/3", "2/3", 0.25], ["Ni", "6h", 0.8352, 0.6704, 0.25]], "relaxed_in": "r²SCAN", "starting_structure": "a calculated one from the Alexandria database", "slab": {"atoms": 24, "thickness_A": 12.9, "surface_cell": {"a": 4.04, "b": 4.98, "gamma": 90.0}}}, "ground_state": {"method": "r²SCAN", "program": "dft", "energy_above_hull_meV_per_atom": 21, "magnetic_order": "ferromagnetic"}, "notes_on_the_results": {"notes": ["Another cut of this face gives 2.34 J/m².", "The remaining notes are on the crystal's structure and ground state.", "The crystal lies 21 meV per atom above another structure of this formula, a measured one (COD 9013941) in space group Pm-3m."]}, "run_times": {"this_property": ["The learned potential PET-OMat, first guess at the structure, which DFT may not use (8 atoms): 9 s on 4 vCPUs (AMD EPYC).", "The learned potential PET-OMat, screening and relaxations of candidate slabs, 3 runs (at most 96 atoms): from 46 s (1 face) to 71 s (12 faces) on 16 vCPUs, summing to 2.8 min.", "r²SCAN relaxation in a fixed cell, 5 runs (spin-polarised, cell with vacuum, 4 steps): from 42 s (24 atoms, 64 k-points) to 3.0 min (32 atoms, 64 k-points) on 16 vCPUs (Intel Xeon), summing to 10 min.", "r²SCAN single point, 8 runs (spin-polarised): from 10 s (8 atoms, 2,057 k-points) to 2.1 min (32 atoms, 121 k-points, cell with vacuum) on 16 vCPUs, summing to 8.4 min.", "Together these used 5.7 vCPU-hours.", "These runs were for 5 cuts of its faces together."]}}